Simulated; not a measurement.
{"formula": "KOsP", "space_group": "P4/nmm", "property": "plasma frequency and Fermi velocity", "method": {"name": "r²SCAN+rVV10", "program": "The DFT code and BoltzTraP2 26.3.1", "known_error": "In our tests on 28 metals, its plasma frequencies missed the measured ones by 13% in the median and were mostly too high, most of all in the magnets Fe and FeSn, at 1.7 and 2.6 times the measured."}, "notes": ["BoltzTraP2 interpolated the bands from 315 irreducible k-points. The sums over the Fermi surface are at 300 K, without spin–orbit coupling. The plasma frequency is Drude's, unscreened. All electrons are taken to have one mean free path λ, which isn't calculated. Correlations that make electrons heavier are left out.", "These are the figures of the magnetic order that is given, and can change much with that order."], "caution": "The crystal's structure or ground state is in some doubt; see the notes after the results.", "structure": {"origin_choice": 2, "cell": {"a": 3.996, "c": 10.275}, "sites": [["K", "2c", 0.25, 0.25, 0.2834], ["Os", "2a", 0.75, 0.25, 0], ["P", "2c", 0.25, 0.25, 0.8821]], "relaxed_in": "r²SCAN+rVV10", "starting_structure": "a calculated one from the Open Quantum Materials Database"}, "values": {"plasma_frequency_eV": 2.92, "rms_fermi_velocity_1e5_m_per_s": 4.62, "resistivity_times_mean_free_path_1e-16_ohm_m2": 29.4, "lowest_plasma_frequency_eV": 1.04, "highest_plasma_frequency_eV": 3.5, "resistivity_times_mean_free_path_along_best_axis_1e-16_ohm_m2": 21.2, "resistivity_times_mean_free_path_along_worst_axis_1e-16_ohm_m2": 131, "spin_polarisation_of_current_percent": 17}, "ground_state": {"method": "r²SCAN+rVV10", "program": "dft", "energy_above_hull_meV_per_atom": 1, "magnetic_order": "ferromagnetic", "kind_of_order_is_decided_in_this_method": false}, "notes_on_the_results": {"notes": ["The plasma frequency is 3.50 eV in the ab plane and 1.04 along c, with a root mean square of 2.92.", "The resistivity times λ is 21.2 × 10⁻¹⁶ Ω m² in the ab plane and 131 along c, with a harmonic mean of 29.4.", "The mean plasma frequency is 2.23 eV for the majority spin and 1.89 eV for the minority spin, which add in squares. In these sums the two spins have 0.28 and 0.14 states per eV and atom, with root-mean-square velocities of 4.30 and 5.21 × 10⁵ m/s. With one relaxation time, the current's spin polarisation is 17%, in favour of the majority spin.", "The remaining notes are on the crystal's structure and ground state.", "The magnetic order is undecided, since the lowest states are too close to rank with confidence. DFT often gives a metal weak moments that the real one lacks, so this one's may not be real."]}, "run_times": {"this_property": ["r²SCAN+rVV10 single point with band energies, 5 runs (6 atoms, 588 k-points, spin-polarised): from 16 s (bands at 56 k-points) to 29 s (bands at 320 k-points) on 16 vCPUs (Intel Xeon), summing to 1.9 min.", "BoltzTraP2, band interpolation and Boltzmann transport, 3 runs (6 atoms, 11 bands): from 7 s (56 irreducible k-points) to 8 s (140 irreducible k-points) on 4 vCPUs (Intel Xeon), summing to 22 s.", "Together these used 31 vCPU-minutes."]}}